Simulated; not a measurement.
{"material": "amorphous Ti₀.₆Nb₀.₄O₂.₂ on GaN", "family": "amorphous insulators on GaN and silicon carbide", "design": {"channel": "GaN", "host": "Ti", "guest": "Nb", "share": 0.4, "nitrogen": 0}, "what": "one periodic stack of amorphous Ti₀.₆Nb₀.₄O₂.₂ and GaN(0001), with two interfaces", "formula": "Ga120Nb14Ti21H18N120O86", "method": "Quenched from the melt with the learned potential PET-MAD, and partly relaxed in r²SCAN with the channel's inner planes held. The barriers use this stack's line-up, HSE06 edges for the channel, and dielectric-dependent PBE0 edges for the vibrating glass. The channel is two mirrored halves, whose backs are capped with hydrogen and face each other across a gap.", "check_against_measurements": {"summary": "Barriers for holes were compared with 18 photoemission values from three groups, mostly of simple oxides on GaN. A change of insulator within one group's values was 0.63 eV off, against 1.03 eV for predicting no change, but among the metal oxides alone it was hardly better than predicting no change. Barriers for electrons failed the same check (1.6 eV off, no better than no change), and oxynitrides, the interface's own dipole and the other properties are unchecked.", "properties": {"barrier for holes": {"bar": "missed, with an error in a change of 0.63 eV, where 0.5 was allowed and predicting no change gives 1.03", "least_change_taken_as_resolved": "0.65 eV"}}, "failed": {"barrier for electrons": "an error in a change of 1.63 eV, against a bar of 0.50 and 1.60 for predicting no change"}}, "known_limit": "Against 12 measured cases on GaN and SiC, ten of this method's conduction edges were within about 0.8 eV, as often high as low. MgO's was about 3 eV too low, and that of an oxide of Al and Ti 1.5 eV too high. So a change in the barrier for electrons between insulators was no better than predicting none.", "caveats": ["By our own rule, a cell is partly crystallised if its cations' strongest Bragg peak is over half a perfect crystal's. Glassy ones have 0.15 to 0.4 of it, and some lie between.", "The hybrid's gaps of these glasses can miss those of real films by about 2 eV either way. Silica's is 9.9 eV against a measured 8.9 (Afanas'ev and Stesmans, 2000), and MgO's barriers on GaN are 2.3 eV for holes and 0.1 for electrons, against a measured 1.2 and 2.8 (Supardan and colleagues, 2019)."], "against_photoemission": "This very pair wasn't compared. In the check's TiO₂ on GaN, the insulator's conduction edge over the channel's valence edge is 0.53 eV above one group's measured value, and the barrier for holes is 0.34 eV above one group's measured value. This design may miss by another amount.", "quench_ps": 13.8, "partly_crystallised": false, "strongest_bragg_peak_of_the_cations": 0.32, "barriers_ev": {"electrons": 0.557, "holes": 1.286}, "r2scan_gap_at_one_k_point_ev": 2.374, "largest_force_left_ev_angstrom": 0.136, "structure_from_learned_potential": {"lattice_angstrom": [[9.567, 5.524, 0.0], [-9.567, 5.524, 0.0], [0.0, 0.0, 46.61]], "sites_fractional": [["Ga", 0.0066, 0.5082, 0.6045], ["Ga", 0.167, 0.8405, 0.6016], ["Ga", 0.0046, 0.0077, 0.6008], ["Ga", 0.1682, 0.3375, 0.6005], ["Ga", 0.3388, 0.6698, 0.6034], ["Ga", 0.3371, 0.1719, 0.5997], ["Ga", 0.507, 0.5068, 0.6021], ["Ga", 0.671, 0.8383, 0.6004], ["Ga", 0.5036, 0.0062, 0.6023], ["Ga", 0.6695, 0.3384, 0.6031], ["Ga", 0.8362, 0.6725, 0.6008], ["Ga", 0.8356, 0.1712, 0.6024], ["N", 0.1725, 0.6737, 0.5895], ["N", 0.3363, 0.0023, 0.5877], ["N", 0.1716, 0.1738, 0.5867], ["N", 0.3382, 0.5039, 0.5883], ["N", 0.5012, 0.8376, 0.5886], ["N", 0.5047, 0.3398, 0.588], ["N", 0.6709, 0.6723, 0.587], ["N", 0.8367, 0.0055, 0.5878], ["N", 0.6702, 0.173, 0.5884], ["N", 0.8385, 0.5036, 0.5892], ["N", 0.0006, 0.839, 0.5871], ["N", 0.0, 0.3398, 0.5883], ["Ga", 0.1674, 0.6672, 0.5471], ["Ga", 0.3338, 0.9997, 0.5461], ["Ga", 0.1673, 0.1676, 0.5456], ["Ga", 0.3344, 0.5007, 0.5465], ["Ga", 0.4994, 0.8337, 0.5466], ["Ga", 0.5011, 0.3347, 0.5463], ["Ga", 0.6672, 0.6672, 0.5458], ["Ga", 0.8339, 0.0009, 0.5461], ["Ga", 0.6673, 0.1677, 0.5466], ["Ga", 0.8344, 0.4998, 0.547], ["Ga", 0.9999, 0.834, 0.5458], ["Ga", 0.9994, 0.3344, 0.5466], ["N", 0.0, 0.5, 0.5325], ["N", 0.1667, 0.8333, 0.5325], ["N", 0.0, 0.0, 0.5325], ["N", 0.1667, 0.3333, 0.5325], ["N", 0.3333, 0.6667, 0.5325], ["N", 0.3333, 0.1667, 0.5325], ["N", 0.5, 0.5, 0.5325], ["N", 0.6667, 0.8333, 0.5325], ["N", 0.5, 0.0, 0.5325], ["N", 0.6667, 0.3333, 0.5325], ["N", 0.8333, 0.6667, 0.5325], ["N", 0.8333, 0.1667, 0.5325], ["Ga", 0.0, 0.5, 0.4905], ["Ga", 0.1667, 0.8333, 0.4905], ["Ga", 0.0, 0.0, 0.4905], ["Ga", 0.1667, 0.3333, 0.4905], ["Ga", 0.3333, 0.6667, 0.4905], ["Ga", 0.3333, 0.1667, 0.4905], ["Ga", 0.5, 0.5, 0.4905], ["Ga", 0.6667, 0.8333, 0.4905], ["Ga", 0.5, 0.0, 0.4905], ["Ga", 0.6667, 0.3333, 0.4905], ["Ga", 0.8333, 0.6667, 0.4905], ["Ga", 0.8333, 0.1667, 0.4905], ["N", 0.1667, 0.6667, 0.4768], ["N", 0.3333, 1.0, 0.4768], ["N", 0.1667, 0.1667, 0.4768], ["N", 0.3333, 0.5, 0.4768], ["N", 0.5, 0.8333, 0.4768], ["N", 0.5, 0.3333, 0.4768], ["N", 0.6667, 0.6667, 0.4768], ["N", 0.8333, 1.0, 0.4768], ["N", 0.6667, 0.1667, 0.4768], ["N", 0.8333, 0.5, 0.4768], ["N", 0.0, 0.8333, 0.4768], ["N", 1.0, 0.3333, 0.4768], ["Ga", 0.1667, 0.6667, 0.4348], ["Ga", 0.3333, 1.0, 0.4348], ["Ga", 0.1667, 0.1667, 0.4348], ["Ga", 0.3333, 0.5, 0.4348], ["Ga", 0.5, 0.8333, 0.4348], ["Ga", 0.5, 0.3333, 0.4348], ["Ga", 0.6667, 0.6667, 0.4348], ["Ga", 0.8333, 1.0, 0.4348], ["Ga", 0.6667, 0.1667, 0.4348], ["Ga", 0.8333, 0.5, 0.4348], ["Ga", 0.0, 0.8333, 0.4348], ["Ga", 1.0, 0.3333, 0.4348], ["N", 0.0, 0.5, 0.4211], ["N", 0.1667, 0.8333, 0.4211], ["N", 0.0, 0.0, 0.4211], ["N", 0.1667, 0.3333, 0.4211], ["N", 0.3333, 0.6667, 0.4211], ["N", 0.3333, 0.1667, 0.4211], ["N", 0.5, 0.5, 0.4211], ["N", 0.6667, 0.8333, 0.4211], ["N", 0.5, 0.0, 0.4211], ["N", 0.6667, 0.3333, 0.4211], ["N", 0.8333, 0.6667, 0.4211], ["N", 0.8333, 0.1667, 0.4211], ["Ga", 0.0, 0.5, 0.3791], ["Ga", 0.1667, 0.8333, 0.3791], ["Ga", 0.0, 0.0, 0.3791], ["Ga", 0.1667, 0.3333, 0.3791], ["Ga", 0.3333, 0.6667, 0.3791], ["Ga", 0.3333, 0.1667, 0.3791], ["Ga", 0.5, 0.5, 0.3791], ["Ga", 0.6667, 0.8333, 0.3791], ["Ga", 0.5, 0.0, 0.3791], ["Ga", 0.6667, 0.3333, 0.3791], ["Ga", 0.8333, 0.6667, 0.3791], ["Ga", 0.8333, 0.1667, 0.3791], ["N", 0.1667, 0.6667, 0.3653], ["N", 0.3333, 1.0, 0.3653], ["N", 0.1667, 0.1667, 0.3653], ["N", 0.3333, 0.5, 0.3653], ["N", 0.5, 0.8333, 0.3653], ["N", 0.5, 0.3333, 0.3653], ["N", 0.6667, 0.6667, 0.3653], ["N", 0.8333, 1.0, 0.3653], ["N", 0.6667, 0.1667, 0.3653], ["N", 0.8333, 0.5, 0.3653], ["N", 0.0, 0.8333, 0.3653], ["N", 1.0, 0.3333, 0.3653], ["H", 0.3333, 1.0, 0.3435], ["H", 0.1667, 0.1667, 0.3435], ["H", 0.3333, 0.5, 0.3435], ["H", 0.5, 0.8333, 0.3435], ["H", 0.6667, 0.6667, 0.3435], ["H", 0.6667, 0.1667, 0.3435], ["H", 0.8333, 0.5, 0.3435], ["H", 0.0, 0.8333, 0.3435], ["H", 1.0, 0.3333, 0.3435], ["Ga", 0.9921, 0.499, 0.9988], ["Ga", 0.1672, 0.8298, 0.0029], ["Ga", 0.9989, 0.9959, 0.0008], ["Ga", 0.1618, 0.3266, 0.9995], ["Ga", 0.3318, 0.6656, 0.0017], ["Ga", 0.3296, 0.1618, 0.9991], ["Ga", 0.4985, 0.4987, 0.0017], ["Ga", 0.6642, 0.8318, 0.0013], ["Ga", 0.4977, 0.998, 0.0014], ["Ga", 0.6641, 0.3308, 0.9987], ["Ga", 0.83, 0.667, 0.0016], ["Ga", 0.8288, 0.1648, 0.0003], ["N", 0.1619, 0.6602, 0.0142], ["N", 0.3316, 0.9982, 0.0146], ["N", 0.1651, 0.1631, 0.0141], ["N", 0.3279, 0.4948, 0.0132], ["N", 0.4991, 0.8333, 0.0151], ["N", 0.4961, 0.3285, 0.013], ["N", 0.665, 0.6669, 0.0153], ["N", 0.8335, 0.9994, 0.0134], ["N", 0.6631, 0.1656, 0.0144], ["N", 0.8262, 0.4985, 0.0141], ["N", 0.9994, 0.8304, 0.0148], ["N", 0.9975, 0.3334, 0.0125], ["Ga", 0.1656, 0.6651, 0.0559], ["Ga", 0.3337, 0.0005, 0.0561], ["Ga", 0.167, 0.1663, 0.0556], ["Ga", 0.3324, 0.4989, 0.0555], ["Ga", 0.5003, 0.8338, 0.0563], ["Ga", 0.4999, 0.3321, 0.0551], ["Ga", 0.6668, 0.667, 0.0564], ["Ga", 0.8335, 0.0001, 0.0556], ["Ga", 0.6663, 0.167, 0.0558], ["Ga", 0.8322, 0.4994, 0.0556], ["Ga", 0.9998, 0.8331, 0.0563], ["Ga", 0.9999, 0.3338, 0.055], ["N", 0.0, 0.5, 0.0695], ["N", 0.1667, 0.8333, 0.0695], ["N", 0.0, 0.0, 0.0695], ["N", 0.1667, 0.3333, 0.0695], ["N", 0.3333, 0.6667, 0.0695], ["N", 0.3333, 0.1667, 0.0695], ["N", 0.5, 0.5, 0.0695], ["N", 0.6667, 0.8333, 0.0695], ["N", 0.5, 0.0, 0.0695], ["N", 0.6667, 0.3333, 0.0695], ["N", 0.8333, 0.6667, 0.0695], ["N", 0.8333, 0.1667, 0.0695], ["Ga", 0.0, 0.5, 0.1114], ["Ga", 0.1667, 0.8333, 0.1114], ["Ga", 0.0, 0.0, 0.1114], ["Ga", 0.1667, 0.3333, 0.1114], ["Ga", 0.3333, 0.6667, 0.1114], ["Ga", 0.3333, 0.1667, 0.1114], ["Ga", 0.5, 0.5, 0.1114], ["Ga", 0.6667, 0.8333, 0.1114], ["Ga", 0.5, 0.0, 0.1114], ["Ga", 0.6667, 0.3333, 0.1114], ["Ga", 0.8333, 0.6667, 0.1114], ["Ga", 0.8333, 0.1667, 0.1114], ["N", 0.1667, 0.6667, 0.1252], ["N", 0.3333, 1.0, 0.1252], ["N", 0.1667, 0.1667, 0.1252], ["N", 0.3333, 0.5, 0.1252], ["N", 0.5, 0.8333, 0.1252], ["N", 0.5, 0.3333, 0.1252], ["N", 0.6667, 0.6667, 0.1252], ["N", 0.8333, 1.0, 0.1252], ["N", 0.6667, 0.1667, 0.1252], ["N", 0.8333, 0.5, 0.1252], ["N", 0.0, 0.8333, 0.1252], ["N", 1.0, 0.3333, 0.1252], ["Ga", 0.1667, 0.6667, 0.1672], ["Ga", 0.3333, 1.0, 0.1672], ["Ga", 0.1667, 0.1667, 0.1672], ["Ga", 0.3333, 0.5, 0.1672], ["Ga", 0.5, 0.8333, 0.1672], ["Ga", 0.5, 0.3333, 0.1672], ["Ga", 0.6667, 0.6667, 0.1672], ["Ga", 0.8333, 1.0, 0.1672], ["Ga", 0.6667, 0.1667, 0.1672], ["Ga", 0.8333, 0.5, 0.1672], ["Ga", 0.0, 0.8333, 0.1672], ["Ga", 1.0, 0.3333, 0.1672], ["N", 0.0, 0.5, 0.1809], ["N", 0.1667, 0.8333, 0.1809], ["N", 0.0, 0.0, 0.1809], ["N", 0.1667, 0.3333, 0.1809], ["N", 0.3333, 0.6667, 0.1809], ["N", 0.3333, 0.1667, 0.1809], ["N", 0.5, 0.5, 0.1809], ["N", 0.6667, 0.8333, 0.1809], ["N", 0.5, 0.0, 0.1809], ["N", 0.6667, 0.3333, 0.1809], ["N", 0.8333, 0.6667, 0.1809], ["N", 0.8333, 0.1667, 0.1809], ["Ga", 0.0, 0.5, 0.2229], ["Ga", 0.1667, 0.8333, 0.2229], ["Ga", 0.0, 0.0, 0.2229], ["Ga", 0.1667, 0.3333, 0.2229], ["Ga", 0.3333, 0.6667, 0.2229], ["Ga", 0.3333, 0.1667, 0.2229], ["Ga", 0.5, 0.5, 0.2229], ["Ga", 0.6667, 0.8333, 0.2229], ["Ga", 0.5, 0.0, 0.2229], ["Ga", 0.6667, 0.3333, 0.2229], ["Ga", 0.8333, 0.6667, 0.2229], ["Ga", 0.8333, 0.1667, 0.2229], ["N", 0.1667, 0.6667, 0.2366], ["N", 0.3333, 1.0, 0.2366], ["N", 0.1667, 0.1667, 0.2366], ["N", 0.3333, 0.5, 0.2366], ["N", 0.5, 0.8333, 0.2366], ["N", 0.5, 0.3333, 0.2366], ["N", 0.6667, 0.6667, 0.2366], ["N", 0.8333, 1.0, 0.2366], ["N", 0.6667, 0.1667, 0.2366], ["N", 0.8333, 0.5, 0.2366], ["N", 0.0, 0.8333, 0.2366], ["N", 1.0, 0.3333, 0.2366], ["H", 0.3333, 1.0, 0.2585], ["H", 0.1667, 0.1667, 0.2585], ["H", 0.3333, 0.5, 0.2585], ["H", 0.5, 0.8333, 0.2585], ["H", 0.6667, 0.6667, 0.2585], ["H", 0.6667, 0.1667, 0.2585], ["H", 0.8333, 0.5, 0.2585], ["H", 0.0, 0.8333, 0.2585], ["H", 1.0, 0.3333, 0.2585], ["O", 0.336, 0.4522, 0.6831], ["O", 0.627, 0.1359, 0.6879], ["O", 0.7241, 0.0937, 0.7562], ["Ti", 0.9826, 0.7184, 0.6687], ["O", 0.6392, 0.744, 0.7685], ["O", 0.1962, 0.7442, 0.7929], ["O", 0.131, 0.8628, 0.6395], ["Ti", 0.8241, 0.4742, 0.9336], ["O", 0.4619, 0.6296, 0.7309], ["Ti", 0.515, 0.1815, 0.6666], ["O", 0.8927, 0.42, 0.7744], ["O", 0.6372, 0.9856, 0.9187], ["Nb", 0.1501, 0.3502, 0.8064], ["Nb", 0.2896, 0.4993, 0.7223], ["O", 0.6775, 0.3223, 0.9591], ["O", 0.0971, 0.9163, 0.7896], ["O", 0.444, 0.7307, 0.8688], ["Nb", 0.4965, 0.8088, 0.9375], ["O", 0.1703, 0.7984, 0.6881], ["Ti", 0.6794, 0.7949, 0.8088], ["O", 0.1887, 0.5103, 0.7551], ["O", 0.0191, 0.2602, 0.7746], ["O", 0.0499, 0.5471, 0.6444], ["Nb", 0.7371, 0.5237, 0.8348], ["O", 0.1418, 0.1564, 0.8021], ["Ti", 0.9042, 0.9341, 0.7135], ["O", 0.8384, 0.7054, 0.9614], ["O", 0.3423, 0.4354, 0.7948], ["O", 0.3391, 0.1533, 0.6387], ["O", 0.2158, 0.5197, 0.8955], ["O", 0.2348, 0.6117, 0.6997], ["Ti", 0.6551, 0.6438, 0.9398], ["O", 0.3512, 0.6414, 0.6432], ["Nb", 0.5974, 0.8932, 0.7555], ["O", 0.7665, 0.1063, 0.871], ["O", 0.1693, 0.8257, 0.9624], ["O", 0.8516, 0.7601, 0.7307], ["O", 0.5854, 0.8901, 0.7961], ["O", 0.6909, 0.8348, 0.8502], ["O", 0.6348, 0.6427, 0.6899], ["O", 0.9899, 0.8787, 0.6838], ["O", 0.1405, 0.2738, 0.9609], ["O", 0.5116, 0.6676, 0.9171], ["O", 0.6937, 0.5271, 0.9212], ["O", 0.633, 0.6046, 0.8119], ["O", 0.9338, 0.2515, 0.8227], ["Ti", 0.0326, 0.0026, 0.8232], ["Nb", 0.2792, 0.4034, 0.8809], ["O", 0.5306, 0.038, 0.6415], ["O", 0.4912, 0.1331, 0.9164], ["O", 0.9699, 0.0319, 0.8575], ["Ti", 0.6075, 0.6979, 0.8766], ["O", 0.6495, 0.3451, 0.6427], ["Nb", 0.8388, 0.2347, 0.783], ["O", 0.3119, 0.1305, 0.9595], ["O", 0.921, 0.646, 0.8193], ["O", 0.5838, 0.3625, 0.8143], ["O", 0.8025, 0.3223, 0.9131], ["O", 0.2961, 0.3238, 0.7304], ["O", 0.5325, 0.3549, 0.6865], ["O", 0.3729, 0.2162, 0.7737], ["Nb", 0.2375, 0.8006, 0.7235], ["Ti", 0.3485, 0.0147, 0.936], ["O", 0.1391, 0.3469, 0.6391], ["O", 0.7932, 0.1541, 0.9619], ["Ti", 0.2911, 0.7061, 0.8838], ["O", 0.014, 0.9788, 0.9612], ["O", 0.7147, 0.8773, 0.7259], ["O", 0.0378, 0.0458, 0.7401], ["O", 0.8541, 0.0419, 0.6868], ["Nb", 0.6769, 0.1615, 0.9341], ["O", 0.839, 0.6608, 0.6401], ["Ti", 0.6675, 0.6711, 0.7328], ["O", 0.4609, 0.4978, 0.8714], ["Ti", 0.7866, 0.2324, 0.8442], ["O", 0.1506, 0.1657, 0.6833], ["O", 0.5326, 0.5223, 0.9635], ["O", 0.4235, 0.8532, 0.7399], ["O", 0.0501, 0.3453, 0.6871], ["O", 0.9704, 0.6617, 0.9156], ["O", 0.3575, 0.6979, 0.9633], ["Nb", 0.1129, 0.7708, 0.8247], ["O", 0.0831, 0.6715, 0.7425], ["O", 0.9649, 0.098, 0.913], ["O", 0.2444, 0.9644, 0.7401], ["O", 0.7211, 0.6119, 0.8654], ["O", 0.1844, 0.3305, 0.8467], ["Ti", 0.3365, 0.2889, 0.695], ["O", 0.6563, 0.8397, 0.6398], ["Ti", 0.0852, 0.5656, 0.7743], ["Ti", 0.6758, 0.5165, 0.6665], ["O", 0.7567, 0.8133, 0.9017], ["O", 0.1269, 0.5031, 0.8098], ["O", 0.8621, 0.9087, 0.8053], ["O", 0.1371, 0.9337, 0.8418], ["O", 0.6456, 0.8172, 0.9618], ["O", 0.1554, 0.9709, 0.9183], ["Ti", 0.0003, 0.1888, 0.6651], ["O", 0.2568, 0.2626, 0.9063], ["O", 0.0428, 0.0577, 0.6389], ["O", 0.3459, 0.831, 0.915], ["O", 0.9545, 0.5136, 0.9612], ["O", 0.4869, 0.9963, 0.9611], ["Ti", 0.1754, 0.0288, 0.6606], ["O", 0.7864, 0.3965, 0.852], ["O", 0.8344, 0.1529, 0.6419], ["O", 0.5521, 0.547, 0.6406], ["O", 0.5419, 0.8463, 0.6835], ["O", 0.6904, 0.18, 0.811], ["O", 0.1782, 0.7165, 0.8559], ["Nb", 0.1201, 0.1399, 0.9346], ["Ti", 0.6661, 0.0162, 0.6678], ["Ti", 0.1662, 0.4994, 0.6635], ["O", 0.3417, 0.107, 0.688], ["Nb", 0.0241, 0.8082, 0.9398], ["O", 0.6016, 0.4965, 0.7537], ["Ti", 0.8343, 0.9924, 0.8827], ["Nb", 0.1831, 0.0604, 0.7642], ["O", 0.8423, 0.5734, 0.6874], ["Ti", 0.5299, 0.6969, 0.6629], ["Nb", 0.4933, 0.4044, 0.7853]]}, "structure_after_r2scan": {"lattice_angstrom": [[9.567, 5.524, 0.0], [-9.567, 5.524, 0.0], [0.0, 0.0, 46.61]], "sites_fractional": [["Ga", 0.0067, 0.5062, 0.6041], ["Ga", 0.1674, 0.839, 0.6016], ["Ga", 0.0045, 0.0066, 0.6005], ["Ga", 0.1686, 0.3362, 0.6003], ["Ga", 0.3388, 0.6682, 0.6035], ["Ga", 0.3367, 0.1707, 0.5997], ["Ga", 0.5064, 0.5052, 0.6014], ["Ga", 0.6708, 0.8368, 0.6003], ["Ga", 0.5035, 0.0045, 0.6022], ["Ga", 0.6693, 0.3364, 0.6025], ["Ga", 0.836, 0.6706, 0.6003], ["Ga", 0.8354, 0.1693, 0.6023], ["N", 0.1729, 0.6724, 0.5895], ["N", 0.3365, 0.0016, 0.5878], ["N", 0.1714, 0.1726, 0.5866], ["N", 0.3378, 0.5029, 0.5882], ["N", 0.5011, 0.8361, 0.5886], ["N", 0.5045, 0.3382, 0.5878], ["N", 0.6709, 0.6713, 0.5869], ["N", 0.8364, 0.004, 0.5877], ["N", 0.6702, 0.171, 0.5884], ["N", 0.8387, 0.502, 0.589], ["N", 0.0012, 0.838, 0.5872], ["N", 0.0002, 0.338, 0.5884], ["Ga", 0.1676, 0.6672, 0.5471], ["Ga", 0.3338, 0.9996, 0.5462], ["Ga", 0.1673, 0.1677, 0.5455], ["Ga", 0.3342, 0.5006, 0.5464], ["Ga", 0.4993, 0.8335, 0.5466], ["Ga", 0.501, 0.3343, 0.5462], ["Ga", 0.6673, 0.6673, 0.5457], ["Ga", 0.8338, 0.0007, 0.5461], ["Ga", 0.6673, 0.1674, 0.5466], ["Ga", 0.8344, 0.4996, 0.5468], ["Ga", 0.0, 0.834, 0.5459], ["Ga", 0.9993, 0.3341, 0.5466], ["N", 0.0, 0.5, 0.5325], ["N", 0.1667, 0.8333, 0.5325], ["N", 0.0, 0.0, 0.5325], ["N", 0.1667, 0.3333, 0.5325], ["N", 0.3333, 0.6667, 0.5325], ["N", 0.3333, 0.1667, 0.5325], ["N", 0.5, 0.5, 0.5325], ["N", 0.6667, 0.8333, 0.5325], ["N", 0.5, 0.0, 0.5325], ["N", 0.6667, 0.3333, 0.5325], ["N", 0.8333, 0.6667, 0.5325], ["N", 0.8333, 0.1667, 0.5325], ["Ga", 0.0, 0.5, 0.4905], ["Ga", 0.1667, 0.8333, 0.4905], ["Ga", 0.0, 0.0, 0.4905], ["Ga", 0.1667, 0.3333, 0.4905], ["Ga", 0.3333, 0.6667, 0.4905], ["Ga", 0.3333, 0.1667, 0.4905], ["Ga", 0.5, 0.5, 0.4905], ["Ga", 0.6667, 0.8333, 0.4905], ["Ga", 0.5, 0.0, 0.4905], ["Ga", 0.6667, 0.3333, 0.4905], ["Ga", 0.8333, 0.6667, 0.4905], ["Ga", 0.8333, 0.1667, 0.4905], ["N", 0.1667, 0.6667, 0.4768], ["N", 0.3333, 1.0, 0.4768], ["N", 0.1667, 0.1667, 0.4768], ["N", 0.3333, 0.5, 0.4768], ["N", 0.5, 0.8333, 0.4768], ["N", 0.5, 0.3333, 0.4768], ["N", 0.6667, 0.6667, 0.4768], ["N", 0.8333, 1.0, 0.4768], ["N", 0.6667, 0.1667, 0.4768], ["N", 0.8333, 0.5, 0.4768], ["N", 0.0, 0.8333, 0.4768], ["N", 1.0, 0.3333, 0.4768], ["Ga", 0.1667, 0.6667, 0.4348], ["Ga", 0.3333, 1.0, 0.4348], ["Ga", 0.1667, 0.1667, 0.4348], ["Ga", 0.3333, 0.5, 0.4348], ["Ga", 0.5, 0.8333, 0.4348], ["Ga", 0.5, 0.3333, 0.4348], ["Ga", 0.6667, 0.6667, 0.4348], ["Ga", 0.8333, 1.0, 0.4348], ["Ga", 0.6667, 0.1667, 0.4348], ["Ga", 0.8333, 0.5, 0.4348], ["Ga", 0.0, 0.8333, 0.4348], ["Ga", 1.0, 0.3333, 0.4348], ["N", 0.0, 0.5, 0.4211], ["N", 0.1667, 0.8333, 0.4211], ["N", 0.0, 0.0, 0.4211], ["N", 0.1667, 0.3333, 0.4211], ["N", 0.3333, 0.6667, 0.4211], ["N", 0.3333, 0.1667, 0.4211], ["N", 0.5, 0.5, 0.4211], ["N", 0.6667, 0.8333, 0.4211], ["N", 0.5, 0.0, 0.4211], ["N", 0.6667, 0.3333, 0.4211], ["N", 0.8333, 0.6667, 0.4211], ["N", 0.8333, 0.1667, 0.4211], ["Ga", 0.0, 0.5, 0.3791], ["Ga", 0.1667, 0.8333, 0.3791], ["Ga", 0.0, 0.0, 0.3791], ["Ga", 0.1667, 0.3333, 0.3791], ["Ga", 0.3333, 0.6667, 0.3791], ["Ga", 0.3333, 0.1667, 0.3791], ["Ga", 0.5, 0.5, 0.3791], ["Ga", 0.6667, 0.8333, 0.3791], ["Ga", 0.5, 0.0, 0.3791], ["Ga", 0.6667, 0.3333, 0.3791], ["Ga", 0.8333, 0.6667, 0.3791], ["Ga", 0.8333, 0.1667, 0.3791], ["N", 0.1667, 0.6667, 0.3653], ["N", 0.3333, 1.0, 0.3653], ["N", 0.1667, 0.1667, 0.3653], ["N", 0.3333, 0.5, 0.3653], ["N", 0.5, 0.8333, 0.3653], ["N", 0.5, 0.3333, 0.3653], ["N", 0.6667, 0.6667, 0.3653], ["N", 0.8333, 1.0, 0.3653], ["N", 0.6667, 0.1667, 0.3653], ["N", 0.8333, 0.5, 0.3653], ["N", 0.0, 0.8333, 0.3653], ["N", 1.0, 0.3333, 0.3653], ["H", 0.3333, 1.0, 0.3435], ["H", 0.1667, 0.1667, 0.3435], ["H", 0.3333, 0.5, 0.3435], ["H", 0.5, 0.8333, 0.3435], ["H", 0.6667, 0.6667, 0.3435], ["H", 0.6667, 0.1667, 0.3435], ["H", 0.8333, 0.5, 0.3435], ["H", 0.0, 0.8333, 0.3435], ["H", 1.0, 0.3333, 0.3435], ["Ga", 0.9946, 0.4978, 0.9991], ["Ga", 0.1666, 0.8295, 0.0033], ["Ga", 0.999, 0.9951, 0.0007], ["Ga", 0.1634, 0.3277, 0.0006], ["Ga", 0.3348, 0.6677, 0.9987], ["Ga", 0.3294, 0.1616, 0.999], ["Ga", 0.4988, 0.4952, 0.0025], ["Ga", 0.6637, 0.829, 0.9988], ["Ga", 0.498, 0.0005, 0.0017], ["Ga", 0.665, 0.3304, 0.9992], ["Ga", 0.8322, 0.667, 0.0019], ["Ga", 0.8292, 0.1631, 0.0005], ["N", 0.1659, 0.6608, 0.0135], ["N", 0.3308, 0.9982, 0.0147], ["N", 0.1651, 0.1625, 0.0143], ["N", 0.3305, 0.4979, 0.0128], ["N", 0.5004, 0.8336, 0.0135], ["N", 0.4964, 0.325, 0.0138], ["N", 0.6654, 0.6662, 0.0148], ["N", 0.8315, 0.9956, 0.0129], ["N", 0.665, 0.166, 0.0147], ["N", 0.8287, 0.4983, 0.014], ["N", 0.9998, 0.8305, 0.0151], ["N", 0.9977, 0.3315, 0.0129], ["Ga", 0.1666, 0.665, 0.0555], ["Ga", 0.3335, 0.0008, 0.0562], ["Ga", 0.167, 0.166, 0.0558], ["Ga", 0.3326, 0.5, 0.0553], ["Ga", 0.5004, 0.8334, 0.0554], ["Ga", 0.4997, 0.3312, 0.0555], ["Ga", 0.667, 0.6674, 0.0561], ["Ga", 0.8328, 0.9991, 0.0552], ["Ga", 0.6665, 0.1671, 0.0559], ["Ga", 0.8324, 0.4994, 0.0556], ["Ga", 0.9998, 0.8332, 0.0565], ["Ga", 0.9996, 0.3333, 0.0552], ["N", 0.0, 0.5, 0.0695], ["N", 0.1667, 0.8333, 0.0695], ["N", 0.0, 0.0, 0.0695], ["N", 0.1667, 0.3333, 0.0695], ["N", 0.3333, 0.6667, 0.0695], ["N", 0.3333, 0.1667, 0.0695], ["N", 0.5, 0.5, 0.0695], ["N", 0.6667, 0.8333, 0.0695], ["N", 0.5, 0.0, 0.0695], ["N", 0.6667, 0.3333, 0.0695], ["N", 0.8333, 0.6667, 0.0695], ["N", 0.8333, 0.1667, 0.0695], ["Ga", 0.0, 0.5, 0.1114], ["Ga", 0.1667, 0.8333, 0.1114], ["Ga", 0.0, 0.0, 0.1114], ["Ga", 0.1667, 0.3333, 0.1114], ["Ga", 0.3333, 0.6667, 0.1114], ["Ga", 0.3333, 0.1667, 0.1114], ["Ga", 0.5, 0.5, 0.1114], ["Ga", 0.6667, 0.8333, 0.1114], ["Ga", 0.5, 0.0, 0.1114], ["Ga", 0.6667, 0.3333, 0.1114], ["Ga", 0.8333, 0.6667, 0.1114], ["Ga", 0.8333, 0.1667, 0.1114], ["N", 0.1667, 0.6667, 0.1252], ["N", 0.3333, 1.0, 0.1252], ["N", 0.1667, 0.1667, 0.1252], ["N", 0.3333, 0.5, 0.1252], ["N", 0.5, 0.8333, 0.1252], ["N", 0.5, 0.3333, 0.1252], ["N", 0.6667, 0.6667, 0.1252], ["N", 0.8333, 1.0, 0.1252], ["N", 0.6667, 0.1667, 0.1252], ["N", 0.8333, 0.5, 0.1252], ["N", 0.0, 0.8333, 0.1252], ["N", 1.0, 0.3333, 0.1252], ["Ga", 0.1667, 0.6667, 0.1672], ["Ga", 0.3333, 1.0, 0.1672], ["Ga", 0.1667, 0.1667, 0.1672], ["Ga", 0.3333, 0.5, 0.1672], ["Ga", 0.5, 0.8333, 0.1672], ["Ga", 0.5, 0.3333, 0.1672], ["Ga", 0.6667, 0.6667, 0.1672], ["Ga", 0.8333, 1.0, 0.1672], ["Ga", 0.6667, 0.1667, 0.1672], ["Ga", 0.8333, 0.5, 0.1672], ["Ga", 0.0, 0.8333, 0.1672], ["Ga", 1.0, 0.3333, 0.1672], ["N", 0.0, 0.5, 0.1809], ["N", 0.1667, 0.8333, 0.1809], ["N", 0.0, 0.0, 0.1809], ["N", 0.1667, 0.3333, 0.1809], ["N", 0.3333, 0.6667, 0.1809], ["N", 0.3333, 0.1667, 0.1809], ["N", 0.5, 0.5, 0.1809], ["N", 0.6667, 0.8333, 0.1809], ["N", 0.5, 0.0, 0.1809], ["N", 0.6667, 0.3333, 0.1809], ["N", 0.8333, 0.6667, 0.1809], ["N", 0.8333, 0.1667, 0.1809], ["Ga", 0.0, 0.5, 0.2229], ["Ga", 0.1667, 0.8333, 0.2229], ["Ga", 0.0, 0.0, 0.2229], ["Ga", 0.1667, 0.3333, 0.2229], ["Ga", 0.3333, 0.6667, 0.2229], ["Ga", 0.3333, 0.1667, 0.2229], ["Ga", 0.5, 0.5, 0.2229], ["Ga", 0.6667, 0.8333, 0.2229], ["Ga", 0.5, 0.0, 0.2229], ["Ga", 0.6667, 0.3333, 0.2229], ["Ga", 0.8333, 0.6667, 0.2229], ["Ga", 0.8333, 0.1667, 0.2229], ["N", 0.1667, 0.6667, 0.2366], ["N", 0.3333, 1.0, 0.2366], ["N", 0.1667, 0.1667, 0.2366], ["N", 0.3333, 0.5, 0.2366], ["N", 0.5, 0.8333, 0.2366], ["N", 0.5, 0.3333, 0.2366], ["N", 0.6667, 0.6667, 0.2366], ["N", 0.8333, 1.0, 0.2366], ["N", 0.6667, 0.1667, 0.2366], ["N", 0.8333, 0.5, 0.2366], ["N", 0.0, 0.8333, 0.2366], ["N", 1.0, 0.3333, 0.2366], ["H", 0.3333, 1.0, 0.2585], ["H", 0.1667, 0.1667, 0.2585], ["H", 0.3333, 0.5, 0.2585], ["H", 0.5, 0.8333, 0.2585], ["H", 0.6667, 0.6667, 0.2585], ["H", 0.6667, 0.1667, 0.2585], ["H", 0.8333, 0.5, 0.2585], ["H", 0.0, 0.8333, 0.2585], ["H", 1.0, 0.3333, 0.2585], ["O", 0.3337, 0.4432, 0.6837], ["O", 0.6287, 0.1309, 0.6877], ["O", 0.7111, 0.0467, 0.7563], ["Ti", 0.979, 0.7097, 0.6681], ["O", 0.6693, 0.7314, 0.7664], ["O", 0.1699, 0.7037, 0.7892], ["O", 0.1334, 0.8586, 0.6398], ["Ti", 0.8373, 0.4717, 0.9332], ["O", 0.4719, 0.6317, 0.7341], ["Ti", 0.5137, 0.1715, 0.6668], ["O", 0.8715, 0.3746, 0.7737], ["O", 0.6279, 0.973, 0.9223], ["Nb", 0.1408, 0.3158, 0.8063], ["Nb", 0.3009, 0.494, 0.7233], ["O", 0.6815, 0.3198, 0.9595], ["O", 0.0983, 0.8871, 0.7946], ["O", 0.4584, 0.7559, 0.8863], ["Nb", 0.4988, 0.7848, 0.9313], ["O", 0.1557, 0.7723, 0.6885], ["Ti", 0.659, 0.751, 0.8061], ["O", 0.1796, 0.479, 0.7533], ["O", 0.008, 0.2259, 0.7747], ["O", 0.05, 0.5405, 0.6439], ["Nb", 0.7232, 0.4851, 0.8325], ["O", 0.1278, 0.1219, 0.8045], ["Ti", 0.9062, 0.9228, 0.7133], ["O", 0.8436, 0.697, 0.9617], ["O", 0.3322, 0.3989, 0.794], ["O", 0.3351, 0.1523, 0.6388], ["O", 0.2061, 0.5251, 0.8934], ["O", 0.2411, 0.6016, 0.7004], ["Ti", 0.6504, 0.6166, 0.9422], ["O", 0.3522, 0.6377, 0.6432], ["Nb", 0.5794, 0.8477, 0.7524], ["O", 0.7485, 0.081, 0.8728], ["O", 0.1654, 0.8262, 0.9633], ["O", 0.8634, 0.7452, 0.7284], ["O", 0.5449, 0.8229, 0.7917], ["O", 0.6261, 0.7684, 0.8453], ["O", 0.6306, 0.6285, 0.689], ["O", 0.9882, 0.8718, 0.6825], ["O", 0.1492, 0.2805, 0.962], ["O", 0.5191, 0.6264, 0.9175], ["O", 0.7057, 0.5194, 0.9205], ["O", 0.6197, 0.5619, 0.8083], ["O", 0.918, 0.221, 0.8226], ["Ti", 0.0103, 0.9689, 0.8269], ["Nb", 0.2644, 0.4002, 0.8805], ["O", 0.5284, 0.0318, 0.6416], ["O", 0.4925, 0.1305, 0.9151], ["O", 0.9591, 0.0238, 0.8592], ["Ti", 0.6102, 0.6734, 0.8762], ["O", 0.6476, 0.3382, 0.6421], ["Nb", 0.824, 0.1923, 0.7826], ["O", 0.3037, 0.1346, 0.9592], ["O", 0.912, 0.5942, 0.8189], ["O", 0.5809, 0.3269, 0.8091], ["O", 0.804, 0.313, 0.9139], ["O", 0.311, 0.3228, 0.7306], ["O", 0.5285, 0.344, 0.6855], ["O", 0.3578, 0.1818, 0.7716], ["Nb", 0.2178, 0.7619, 0.7236], ["Ti", 0.3511, 0.0128, 0.9354], ["O", 0.1424, 0.3423, 0.6391], ["O", 0.7896, 0.1453, 0.9623], ["Ti", 0.2824, 0.7168, 0.8861], ["O", 0.012, 0.978, 0.9612], ["O", 0.7174, 0.8518, 0.7229], ["O", 0.0356, 0.0256, 0.7421], ["O", 0.8541, 0.0359, 0.6868], ["Nb", 0.6718, 0.1601, 0.936], ["O", 0.8356, 0.6539, 0.6395], ["Ti", 0.68, 0.6528, 0.7304], ["O", 0.4386, 0.4981, 0.8668], ["Ti", 0.7667, 0.1933, 0.8432], ["O", 0.1474, 0.1572, 0.6843], ["O", 0.5308, 0.4875, 0.9648], ["O", 0.4092, 0.8283, 0.7384], ["O", 0.0435, 0.3391, 0.6861], ["O", 0.9824, 0.661, 0.9162], ["O", 0.3636, 0.6954, 0.9596], ["Nb", 0.099, 0.7414, 0.8226], ["O", 0.0588, 0.6215, 0.7396], ["O", 0.9768, 0.1068, 0.9153], ["O", 0.2193, 0.9226, 0.7419], ["O", 0.7083, 0.5811, 0.8627], ["O", 0.1665, 0.3095, 0.848], ["Ti", 0.3364, 0.2789, 0.6948], ["O", 0.6563, 0.8361, 0.6398], ["Ti", 0.0645, 0.5243, 0.7729], ["Ti", 0.6735, 0.5056, 0.6648], ["O", 0.7591, 0.8146, 0.8983], ["O", 0.115, 0.468, 0.808], ["O", 0.8439, 0.8764, 0.8089], ["O", 0.0736, 0.8661, 0.8465], ["O", 0.6417, 0.7907, 0.9594], ["O", 0.1566, 0.9731, 0.9183], ["Ti", 0.9978, 0.1812, 0.6649], ["O", 0.2615, 0.2724, 0.9073], ["O", 0.0403, 0.0532, 0.6387], ["O", 0.3243, 0.8352, 0.917], ["O", 0.9637, 0.5025, 0.9611], ["O", 0.4849, 0.0194, 0.9624], ["Ti", 0.1744, 0.0251, 0.66], ["O", 0.7558, 0.3522, 0.8512], ["O", 0.8344, 0.1471, 0.6418], ["O", 0.5487, 0.5413, 0.64], ["O", 0.5445, 0.8404, 0.6839], ["O", 0.6708, 0.1264, 0.8103], ["O", 0.2148, 0.7284, 0.8507], ["Nb", 0.138, 0.1474, 0.9371], ["Ti", 0.6679, 0.0092, 0.668], ["Ti", 0.1635, 0.4904, 0.6635], ["O", 0.3381, 0.094, 0.6876], ["Nb", 0.0258, 0.8098, 0.9394], ["O", 0.5957, 0.4714, 0.7511], ["Ti", 0.8449, 0.0008, 0.8882], ["Nb", 0.1732, 0.0266, 0.7663], ["O", 0.8373, 0.561, 0.6861], ["Ti", 0.5291, 0.6906, 0.6623], ["Nb", 0.487, 0.3753, 0.7822]]}, "definitions": "The barrier for holes is the channel's valence edge less the insulator's, and that for electrons is the insulator's conduction edge less the channel's. By our own rule, the glass's valence edge passes over one filled level for every 20 anions, which in oxides usually puts it 0.2 to 0.7 eV under the highest, and with nitrogen can put it further. Its conduction edge passes over up to as many empty levels that are spread over fewer than ten atoms.", "run_times": ["r²SCAN and HSE06 on the channel's crystal (4 atoms): 11 s on 16 vCPUs (Intel Xeon).", "melt, quench and vibrations of the glass with PET-MAD, 6 runs (96 atoms): 1,550 to 1,651 s each on 4 vCPUs (AMD EPYC).", "r²SCAN relaxation of the glass in the DFT code, 6 runs (96 atoms): 234 to 542 s each on 16 vCPUs (AMD EPYC).", "levels of the glass in the DFT code, once with HSE06 and twice with dielectric-dependent PBE0, 6 runs (96 atoms): 279 to 1,022 s each on 16 vCPUs (AMD EPYC, Intel Xeon).", "melt and quench of the insulator on the channel with PET-MAD, 10 runs (289 atoms): 921 to 1,795 s each on 16 vCPUs (AMD EPYC).", "r²SCAN relaxation of the stack in the DFT code, 10 runs (379 atoms): 476 to 1,915 s each on 16 vCPUs (AMD EPYC, Intel Xeon)."]}